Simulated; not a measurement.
{"formula": "Hf15SiO32", "space_group": "P1", "property": "refractive index and optical absorption", "method": {"name": "r²SCAN by independent particles, moved to HSE06's gap, without excitons, local fields, phonons or spin–orbit coupling", "program": "dft", "known_error": "In our tests on 54 crystals with direct gaps over 1.2 eV, it missed the refractive index measured below the gap by 3% on average, while Abbe numbers were about a quarter too high, and absorption near the edge was often only half the measured."}, "notes": ["Coordinates of k are in the reciprocal axes of the conventional cell.", "The remaining notes are on the crystal's structure and ground state.", "The gap in r²SCAN is typically 20 to 30% too narrow, by our tests."], "structure": {"cell": {"a": 6.767, "b": 7.937, "c": 10.221, "alpha": 90.15, "beta": 90.93, "gamma": 92.72}, "sites": [["Hf", "1a", 0, 0, 0], ["Hf", "1a", 0.0004, 0.0068, 0.5012], ["Hf", "1a", 0.0176, 0.4348, 0.0468], ["Hf", "1a", 0.243, 0.7469, 0.7912], ["Hf", "1a", 0.2538, 0.7452, 0.2986], ["Hf", "1a", 0.2606, 0.1942, 0.7528], ["Hf", "1a", 0.2766, 0.1834, 0.2528], ["Hf", "1a", 0.5017, 0.5012, 0.0059], ["Hf", "1a", 0.5038, 0.4979, 0.5094], ["Hf", "1a", 0.5158, 0.9389, 0.0429], ["Hf", "1a", 0.5177, 0.9429, 0.5458], ["Hf", "1a", 0.7493, 0.2602, 0.7903], ["Hf", "1a", 0.7557, 0.6879, 0.7518], ["Hf", "1a", 0.7674, 0.2554, 0.3016], ["Hf", "1a", 0.7697, 0.6921, 0.2535], ["Si", "1a", 0.0491, 0.4481, 0.547], ["O", "1a", 0.0291, 0.598, 0.6672], ["O", "1a", 0.041, 0.2286, 0.8902], ["O", "1a", 0.0492, 0.6167, 0.1842], ["O", "1a", 0.0579, 0.2213, 0.3889], ["O", "1a", 0.2062, 0.9659, 0.6495], ["O", "1a", 0.2069, 0.5611, 0.4396], ["O", "1a", 0.2175, 0.5634, 0.9283], ["O", "1a", 0.2222, 0.9548, 0.1463], ["O", "1a", 0.2774, 0.375, 0.61], ["O", "1a", 0.2913, 0.9779, 0.8997], ["O", "1a", 0.3007, 0.3692, 0.1188], ["O", "1a", 0.3034, 0.9762, 0.402], ["O", "1a", 0.459, 0.7196, 0.6476], ["O", "1a", 0.4643, 0.3117, 0.8737], ["O", "1a", 0.471, 0.7085, 0.1516], ["O", "1a", 0.4845, 0.3228, 0.3678], ["O", "1a", 0.5387, 0.7285, 0.894], ["O", "1a", 0.5389, 0.1295, 0.6762], ["O", "1a", 0.549, 0.7173, 0.3966], ["O", "1a", 0.5577, 0.1173, 0.1829], ["O", "1a", 0.6644, 0.4621, 0.6736], ["O", "1a", 0.7185, 0.0649, 0.9257], ["O", "1a", 0.7205, 0.0631, 0.4273], ["O", "1a", 0.7227, 0.4581, 0.159], ["O", "1a", 0.7929, 0.4811, 0.9108], ["O", "1a", 0.7967, 0.8785, 0.6213], ["O", "1a", 0.7996, 0.8634, 0.1129], ["O", "1a", 0.8336, 0.4637, 0.4429], ["O", "1a", 0.9608, 0.2512, 0.6352], ["O", "1a", 0.9696, 0.8095, 0.8649], ["O", "1a", 0.9719, 0.2052, 0.147], ["O", "1a", 0.9743, 0.8193, 0.3681]], "relaxed_in": "r²SCAN", "starting_structure": "a calculated one from the Open Quantum Materials Database"}, "values": {"refractive_index_at_long_wavelengths": 2.05, "electronic_permittivity": 4.2, "refractive_index_at_589_nm": 2.08, "refractive_index_at_589_nm_by_polarisation": {"at 37° from b": 2.04, "at 5° from c": 2.09, "at 39° from a": 2.1}, "birefringence_at_long_wavelengths": 0.059, "birefringence_at_589_nm": 0.064, "abbe_number": 50, "onset_of_direct_absorption_at_1_per_μm_eV": 5.97, "onset_above_band_gap_eV": 0.11, "onset_of_direct_absorption_at_10_per_μm_eV": 6.64, "direct_absorption_at_589_nm_per_μm": 0, "efficiency_of_an_ideal_solar_cell_0.5_μm_thick_by_direct_absorption_percent": 0.0}, "ground_state": {"method": "r²SCAN", "program": "dft", "energy_above_hull_meV_per_atom": 51, "magnetic_order": "none"}, "notes_on_the_results": {"notes": ["Every transition is moved up by 1.12 eV, which makes the least direct gap 5.92 eV, as in HSE06. The band gap in HSE06 is 5.86 eV, and without phonons nothing is absorbed between the two. The calculated cell is nearly 4 copies of a smaller one, whose bands it folds together, so the least direct gap here may be an indirect gap of that smaller cell.", "The transition across r²SCAN's least direct gap, at a point near k = (0.5, −0.38, 0) in this cell's folded zone, is weak: its Kane energy 2|p|²/m is 0.20 eV, as a mean over polarisations. The first transition at that point whose mean Kane energy is 1 eV or more lies 1.38 eV higher.", "Some polarisation reaches 1 per μm at 5.92 eV, and at 6.35 eV all of them do, a spread of 0.44 eV. The first polarisation lies at 13° from c and the last at 10° from a, 77° apart.", "Up to 13 eV, the mean ε₂, smoothed by 0.1 eV, has a peak of 6.5 at 11.1 eV.", "The onsets share the error of HSE06's gap. In our tests on crystals other than halides to which it gave 4 to 6 eV, HSE06 missed 14 measured band gaps by 0.4 eV on average, nearly always too narrow, and 28 edges of absorption by as much, either way."]}, "run_times": {"this_property": ["HSE06 single point with band energies (48 atoms, 12 k-points, bands at 8 k-points): 2.6 min on 32 vCPUs (Intel Xeon).", "r²SCAN single point with independent-particle optics (48 atoms, 32 k-points, 16-point k-mesh for the optics, 494 bands, k·p interpolation between the k-points): 91 s on 16 vCPUs (AMD EPYC).", "r²SCAN single point with independent-particle optics (48 atoms, 32 k-points, 1 k-point for the optics, 158 empty bands): 87 s on 16 vCPUs (AMD EPYC).", "Together these used 2.2 vCPU-hours."]}}